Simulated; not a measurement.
{"material": "PbZr₀.₇₅Sn₀.₂₅O₃/BiInO₃ on PbZr₀.₇₅Sn₀.₂₅O₃(001)", "family": "junctions of perovskite oxides", "design": {"substrate": "PbZr0.75Sn0.25O3", "face": "001", "first": "PbZr0.75Sn0.25O3", "second": "BiInO3"}, "junction": "PbZr₀.₇₅Sn₀.₂₅O₃/BiInO₃ on PbZr₀.₇₅Sn₀.₂₅O₃(001)", "structure": "perovskite", "substrate": "PbZr₀.₇₅Sn₀.₂₅O₃", "face": "(001)", "method": {"program": "dft", "version": "0.2.0 for most permittivities and relaxations of superlattices", "settings": "PAW at 520 eV. Each layer is relaxed in r²SCAN as a strained bulk crystal. Its band edges are those of a dielectric-dependent hybrid, which is PBE0 with its share of exact exchange set once to the inverse of the layer's electronic permittivity in r²SCAN. r²SCAN adds the shifts from a finer k-mesh and from spin–orbit coupling. The potentials at the atoms of an r²SCAN superlattice line up the two layers, whose middles are held while the interfaces relax, and the barriers are the mean of its two interfaces'."}, "check_against_measurements": {"summary": "The barrier for holes was compared with five measured junctions (Schafranek et al., 2011; Treske et al., 2015; Baniecki et al., 2017; Kim et al., 2019; Hoffmann et al., 2026), which are too few for a verdict. Two of the five are photoemission values that their authors think 0.3 and 0.4 eV too small, and two more junctions were left out since laboratories disagree. Its mean error was 0.58 eV in a value, more than the measured values' mean size of 0.34 eV, and 0.43 eV in a change between two junctions, which beats predicting no change (0.73 eV) only through one of the five. Two barriers calculated as 1.1 eV were measured as 0.16 and 0.30 eV, and one calculated as −0.54 eV as 0.15 eV. HSE06, which hadn't been chosen beforehand, did better on the same five, with 0.37 eV in a value and 0.16 eV in a change. The barrier for electrons did worse than predicting no change, with a mean error of 1.2 eV on six junctions, whose values were derived from valence offsets and gaps, or from tunnelling fits that their authors call underestimates (Kim et al., 2017 and 2019; Cho et al., 2021). Alloys and the gaps are unchecked.", "properties": {"barrier for holes": {"bar": "missed, with too few cases, an error in a change of 0.43 eV, against a bar of 0.35 and 0.73 for predicting no change, and an error in a value of 0.58 eV, against a bar of 0.17", "least_change_taken_as_resolved": "0.75 eV"}}, "failed": {"barrier for electrons": "an error in a change of 0.83 eV, against a bar of 0.13 and 0.27 for predicting no change"}}, "warnings": "An alloy is one small ordered cell, the interfaces are undoped, and the atoms don't vibrate. Whether a layer could be grown, or would relax its strain, separate or take another structure, is untested. Each bulk layer keeps a centre of inversion, so a ferroelectric is calculated unpolarised. The superlattice's free planes can polarise. In five junctions with a titanate, barring their moves in the plane changed the r²SCAN line-up by up to 0.05 eV. Relaxed in the DFT code's r²SCAN, eleven alloys' lattice constants lay from 0.1% below to 0.8% above the interpolated ones, so an alloy's strains can be out by that much. Two B cations in equal amounts are in rock-salt order, whose gap may be far from a random alloy's. The layers share an AO plane at one interface and a BO₂ plane at the other, and the barriers are the mean of the two. Those planes leave no charge even where the cations' valences differ, so any electron gas is left out.", "definitions": "The barrier for electrons is the second layer's conduction edge less the first's, and that for holes is the first's valence edge less the second's. Of the four methods, the last is the result, and the only one that the check against measurements speaks of. The substrate only sets the lattice in the plane. Strain is positive under tension, against a lattice that in an alloy is interpolated linearly between calculated ones.", "barriers_from_the_first_layer_into_the_second_eV": {"r²SCAN": {"electrons": -0.12, "holes": -0.075}, "HSE06": {"electrons": -0.09, "holes": -0.057}, "dielectric-dependent hybrid": {"electrons": -0.103, "holes": -0.047}, "that hybrid with spin–orbit coupling": {"electrons": -0.17, "holes": -0.031}}, "calculated_alignment": "between straddling and staggered, as one barrier is under 0.1 eV", "layers": [{"material": "PbZr₀.₇₅Sn₀.₂₅O₃", "is_an_ordered_model_of_an_alloy": true, "strains_along_the_cell_vectors_in_the_plane_percent": [0.0, 0.0], "principal_strains_in_the_plane_percent": [0.0, 0.0], "strain_along_the_growth_percent": -0.07, "mean_bonds_A": {"Zr–O": 2.102, "Sn–O": 2.074}, "mean_B_O_B_angles_degrees": {"in the plane": 158.6, "across the plane": 158.7}, "electronic_permittivity_r2scan": 5.82, "share_of_exact_exchange": 0.172, "orbitals_of_the_edges_r2scan": {"valence": {"O 2p": 0.756, "Pb 6s": 0.234}, "conduction": {"O 2s": 0.207, "O 2p": 0.083, "Zr 5s": 0.013, "Zr 4d": 0.123, "Sn 5s": 0.063, "Pb 6p": 0.506}}, "gap_eV": {"r²SCAN": 3.167, "HSE06": 3.79, "dielectric-dependent hybrid": 3.916, "that hybrid with spin–orbit coupling": 3.6}, "structure_before_relaxing_A": {"symbols": ["O", "O", "O", "O", "O", "O", "O", "O", "O", "O", "O", "O", "Zr", "Zr", "Zr", "Sn", "Pb", "Pb", "Pb", "Pb"], "cell": [[5.824, 0.0, 0.0], [0.0, 5.824, 0.0], [0.0, 0.0, 8.236]], "positions": [[1.3104, 1.6016, -0.205909], [4.2224, 1.3104, 0.205909], [1.6016, 4.5136, -0.205909], [4.5136, 4.2224, 0.205909], [0.291187, 0.0, 2.059], [2.620813, 2.912, 2.059], [1.3104, 1.6016, 4.323909], [4.2224, 1.3104, 3.912091], [1.6016, 4.5136, 4.323909], [4.5136, 4.2224, 3.912091], [-0.291187, 0.0, 6.177], [3.203187, 2.912, 6.177], [0.0, 0.0, 0.0], [2.912, 2.912, 0.0], [0.0, 0.0, 4.118], [2.912, 2.912, 4.118], [2.912, 0.0, 2.059], [0.0, 2.912, 2.059], [2.912, 0.0, 6.177], [0.0, 2.912, 6.177]]}, "structure_after_relaxing_A": {"symbols": ["O", "O", "O", "O", "O", "O", "O", "O", "O", "O", "O", "O", "Zr", "Zr", "Zr", "Sn", "Pb", "Pb", "Pb", "Pb"], "cell": [[5.824, 0.0, 0.0], [0.0, 5.824, 0.0], [0.002692, -0.005853, 8.229837]], "positions": [[1.229408, 1.679616, 7.95072], [4.139786, 1.230312, 0.28419], [1.686906, 4.587835, 7.945647], [4.597283, 4.138531, 0.279117], [0.384905, 0.034073, 2.059483], [2.528073, 2.953161, 2.074018], [1.339553, 1.591384, 4.416077], [4.223723, 1.333445, 3.817416], [1.602968, 4.484702, 4.412421], [4.487139, 4.226763, 3.81376], [5.441786, -0.039926, 6.170354], [3.298619, 2.864986, 6.155819], [0.0, 0.0, -0.0], [2.912, 2.912, 0.0], [0.001346, -0.002927, 4.114919], [2.913346, 2.909073, 4.114919], [2.944706, -0.071056, 2.078609], [-0.039963, 2.846405, 2.071932], [2.881986, 0.065203, 6.151228], [0.042655, 2.971741, 6.157905]]}}, {"material": "BiInO₃", "is_an_ordered_model_of_an_alloy": false, "strains_along_the_cell_vectors_in_the_plane_percent": [0.55, 0.55], "principal_strains_in_the_plane_percent": [0.55, 0.55], "strain_along_the_growth_percent": -0.8, "mean_bonds_A": {"In–O": 2.187}, "mean_B_O_B_angles_degrees": {"in the plane": 140.4, "across the plane": 136.9}, "electronic_permittivity_r2scan": 5.79, "share_of_exact_exchange": 0.173, "orbitals_of_the_edges_r2scan": {"valence": {"O 2p": 0.774, "In 4d": 0.006, "Bi 6s": 0.199, "Bi 6p": 0.02}, "conduction": {"O 2s": 0.157, "O 2p": 0.066, "In 5s": 0.288, "In 5p": 0.054, "Bi 6s": 0.018, "Bi 6p": 0.416}}, "gap_eV": {"r²SCAN": 2.971, "HSE06": 3.644, "dielectric-dependent hybrid": 3.766, "that hybrid with spin–orbit coupling": 3.398}, "structure_before_relaxing_A": {"symbols": ["O", "O", "O", "O", "O", "O", "O", "O", "O", "O", "O", "O", "In", "In", "In", "In", "Bi", "Bi", "Bi", "Bi"], "cell": [[5.824, 0.0, 0.0], [0.0, 5.824, 0.0], [0.0, 0.0, 8.163967]], "positions": [[1.3104, 1.6016, -0.204102], [4.2224, 1.3104, 0.204102], [1.6016, 4.5136, -0.204102], [4.5136, 4.2224, 0.204102], [0.291196, 0.0, 2.040992], [2.620804, 2.912, 2.040992], [1.3104, 1.6016, 4.286086], [4.2224, 1.3104, 3.877881], [1.6016, 4.5136, 4.286086], [4.5136, 4.2224, 3.877881], [-0.291196, 0.0, 6.122975], [3.203196, 2.912, 6.122975], [0.0, 0.0, 0.0], [2.912, 2.912, 0.0], [0.0, 0.0, 4.081983], [2.912, 2.912, 4.081983], [2.912, 0.0, 2.040992], [0.0, 2.912, 2.040992], [2.912, 0.0, 6.122975], [0.0, 2.912, 6.122975]]}, "structure_after_relaxing_A": {"symbols": ["O", "O", "O", "O", "O", "O", "O", "O", "O", "O", "O", "O", "In", "In", "In", "In", "Bi", "Bi", "Bi", "Bi"], "cell": [[5.824, 0.0, 0.0], [0.0, 5.824, 0.0], [0.0, 0.0, 8.125461]], "positions": [[1.02896, 1.830515, 7.647438], [3.94096, 1.081485, 0.478023], [1.88304, 4.742515, 7.647438], [4.79504, 3.993485, 0.478023], [0.767073, 0.231706, 2.031365], [2.144927, 3.143706, 2.031365], [1.02896, 1.830515, 4.540754], [3.94096, 1.081485, 3.584708], [1.88304, 4.742515, 4.540754], [4.79504, 3.993485, 3.584708], [5.056927, -0.231706, 6.094096], [3.679073, 2.680294, 6.094096], [-0.0, 0.0, 0.0], [2.912, 2.912, 0.0], [0.0, 0.0, 4.062731], [2.912, 2.912, 4.062731], [2.95421, -0.21642, 2.031365], [-0.04221, 2.69558, 2.031365], [2.86979, 0.21642, 6.094096], [0.04221, 3.12842, 6.094096]]}}], "superlattice": {"thicknesses_A": {"BiInO₃": 22.3, "PbZr₀.₇₅Sn₀.₂₅O₃": 26.7}, "atoms_held": [1, 3, 6, 8, 11, 14, 17, 20, 23, 26, 29, 31, 34, 36, 39, 42, 45, 48, 51, 53, 56, 59, 63, 66, 70, 73, 76, 79, 82, 85, 89, 92, 95, 98, 102, 105, 108, 111, 115, 118], "structure_before_relaxing_A": {"symbols": ["O", "O", "O", "O", "O", "O", "O", "O", "O", "O", "O", "O", "O", "O", "O", "O", "O", "O", "O", "O", "O", "O", "O", "O", "O", "O", "O", "O", "O", "O", "O", "O", "O", "In", "In", "In", "In", "In", "In", "In", "In", "In", "In", "In", "Bi", "Bi", "Bi", "Bi", "Bi", "Bi", "Bi", "Bi", "Bi", "Bi", "Bi", "O", "O", "O", "O", "O", "O", "O", "O", "O", "O", "O", "O", "O", "O", "O", "O", "O", "O", "O", "O", "O", "O", "O", "O", "O", "O", "O", "O", "O", "O", "O", "O", "O", "O", "O", "O", "O", "O", "O", "Zr", "Zr", "Zr", "Zr", "Zr", "Zr", "Zr", "Zr", "Zr", "Zr", "Sn", "Sn", "Sn", "Pb", "Pb", "Pb", "Pb", "Pb", "Pb", "Pb", "Pb", "Pb", "Pb", "Pb", "Pb", "Pb"], "cell": [[5.824, 0.0, 0.0], [0.0, 5.824, 0.0], [0.008749, -0.019022, 49.091988]], "positions": [[1.037709, 1.811493, 48.613965], [1.02896, 1.830515, 7.647438], [1.02896, 1.830515, 15.772899], [3.94096, 1.081485, 8.603484], [3.94096, 1.081485, 16.728945], [1.891789, 4.723493, 48.613965], [1.88304, 4.742515, 7.647438], [1.88304, 4.742515, 15.772899], [4.79504, 3.993485, 8.603484], [4.79504, 3.993485, 16.728945], [0.767073, 0.231706, 2.031365], [0.767073, 0.231706, 10.156826], [0.767073, 0.231706, 18.282287], [2.144927, 3.143706, 2.031365], [2.144927, 3.143706, 10.156826], [2.144927, 3.143706, 18.282287], [1.02896, 1.830515, 4.540754], [1.02896, 1.830515, 12.666215], [1.02896, 1.830515, 20.791676], [3.94096, 1.081485, 3.584708], [3.94096, 1.081485, 11.710169], [3.94096, 1.081485, 19.83563], [1.88304, 4.742515, 4.540754], [1.88304, 4.742515, 12.666215], [1.88304, 4.742515, 20.791676], [4.79504, 3.993485, 3.584708], [4.79504, 3.993485, 11.710169], [4.79504, 3.993485, 19.83563], [5.056927, 5.592294, 6.094096], [5.056927, 5.592294, 14.219557], [3.679073, 2.680294, 6.094096], [3.679073, 2.680294, 14.219557], [3.679073, 2.680294, 22.345018], [0.0, -0.0, -0.0], [5.824, -0.0, 8.125461], [5.824, -0.0, 16.250922], [2.912, 2.912, 8.125461], [2.912, 2.912, 16.250922], [5.824, -0.0, 4.062731], [5.824, -0.0, 12.188192], [5.824, -0.0, 20.313653], [2.912, 2.912, 4.062731], [2.912, 2.912, 12.188192], [2.912, 2.912, 20.313653], [2.95421, 5.60758, 2.031365], [2.95421, 5.60758, 10.156826], [2.95421, 5.60758, 18.282287], [5.78179, 2.69558, 2.031365], [5.78179, 2.69558, 10.156826], [5.78179, 2.69558, 18.282287], [2.86979, 0.21642, 6.094096], [2.86979, 0.21642, 14.219557], [0.04221, 3.12842, 6.094096], [0.04221, 3.12842, 14.219557], [0.04221, 3.12842, 22.345018], [1.227389, 1.684006, 24.12336], [1.230081, 1.678153, 32.353197], [1.232773, 1.6723, 40.583034], [4.140459, 1.228849, 24.686667], [4.143151, 1.222996, 32.916504], [4.145843, 1.217143, 41.146341], [4.139786, 1.230312, 0.28419], [1.684887, 4.592225, 24.118287], [1.687579, 4.586372, 32.348124], [1.690271, 4.580519, 40.577961], [4.597956, 4.137068, 24.681594], [4.600648, 4.131215, 32.911431], [4.60334, 4.125362, 41.141268], [4.597283, 4.138531, 0.279117], [0.385578, 0.03261, 26.46196], [0.38827, 0.026757, 34.691797], [0.390962, 0.020904, 42.921634], [2.528746, 2.951698, 26.476495], [2.531438, 2.945845, 34.706332], [2.53413, 2.939992, 42.936169], [1.340226, 1.589921, 28.818554], [1.342918, 1.584068, 37.048391], [1.34561, 1.578215, 45.278228], [4.224396, 1.331982, 28.219893], [4.227088, 1.326129, 36.44973], [4.22978, 1.320276, 44.679567], [1.603641, 4.483239, 28.814898], [1.606333, 4.477386, 37.044735], [1.609025, 4.471533, 45.274572], [4.487812, 4.2253, 28.216237], [4.490504, 4.219447, 36.446074], [4.493196, 4.213594, 44.675911], [5.439767, 5.788464, 22.342994], [5.442459, 5.782611, 30.572831], [5.445151, 5.776758, 38.802668], [5.447843, 5.770905, 47.032505], [3.299292, 2.863523, 30.558296], [3.301984, 2.85767, 38.788133], [3.304676, 2.851817, 47.01797], [5.824673, -0.001463, 24.402477], [5.827365, -0.007316, 32.632314], [5.830057, -0.013169, 40.862151], [2.912673, 2.910537, 24.402477], [2.915365, 2.904684, 32.632314], [2.918057, 2.898831, 40.862151], [2.912, 2.912, -0.0], [5.826019, -0.00439, 28.517396], [5.828711, -0.010243, 36.747233], [5.831403, -0.016096, 44.97707], [2.914019, 2.90761, 28.517396], [2.916711, 2.901757, 36.747233], [2.919403, 2.895904, 44.97707], [2.945379, 5.751481, 26.481086], [2.948071, 5.745628, 34.710923], [2.950763, 5.739775, 42.94076], [5.78471, 2.844942, 26.474409], [5.787402, 2.839089, 34.704246], [5.790094, 2.833236, 42.934083], [2.879967, 0.069593, 22.323868], [2.882659, 0.06374, 30.553705], [2.885351, 0.057887, 38.783542], [2.888043, 0.052034, 47.013379], [0.043328, 2.970278, 30.560382], [0.04602, 2.964425, 38.790219], [0.048712, 2.958572, 47.020056]]}, "structure_after_relaxing_A": {"symbols": ["O", "O", "O", "O", "O", "O", "O", "O", "O", "O", "O", "O", "O", "O", "O", "O", "O", "O", "O", "O", "O", "O", "O", "O", "O", "O", "O", "O", "O", "O", "O", "O", "O", "In", "In", "In", "In", "In", "In", "In", "In", "In", "In", "In", "Bi", "Bi", "Bi", "Bi", "Bi", "Bi", "Bi", "Bi", "Bi", "Bi", "Bi", "O", "O", "O", "O", "O", "O", "O", "O", "O", "O", "O", "O", "O", "O", "O", "O", "O", "O", "O", "O", "O", "O", "O", "O", "O", "O", "O", "O", "O", "O", "O", "O", "O", "O", "O", "O", "O", "O", "O", "Zr", "Zr", "Zr", "Zr", "Zr", "Zr", "Zr", "Zr", "Zr", "Zr", "Sn", "Sn", "Sn", "Pb", "Pb", "Pb", "Pb", "Pb", "Pb", "Pb", "Pb", "Pb", "Pb", "Pb", "Pb", "Pb"], "cell": [[5.824, 0.0, 0.0], [0.0, 5.824, 0.0], [0.008749, -0.019022, 49.091988]], "positions": [[1.182099, 1.781023, 48.815856], [1.02896, 1.830515, 7.647438], [0.981199, 1.862067, 15.790776], [3.94096, 1.081485, 8.603484], [3.870311, 1.061819, 16.643904], [1.956739, 4.765647, 48.956091], [1.88304, 4.742515, 7.647438], [1.843394, 4.750767, 15.778664], [4.79504, 3.993485, 8.603484], [4.619128, 4.136075, 16.88083], [0.72953, 0.213868, 2.060499], [0.767073, 0.231706, 10.156826], [0.716227, 0.292251, 18.239478], [2.317965, 3.194045, 2.034462], [2.144927, 3.143706, 10.156826], [2.184931, 3.12516, 18.285586], [1.108522, 1.822145, 4.557608], [1.02896, 1.830515, 12.666215], [0.955885, 1.878341, 20.543653], [4.205476, 1.280188, 3.433788], [3.94096, 1.081485, 11.710169], [4.009028, 1.088508, 19.741724], [1.949397, 4.778764, 4.522162], [1.88304, 4.742515, 12.666215], [1.643279, 4.550177, 20.853259], [4.837988, 3.985485, 3.668057], [4.79504, 3.993485, 11.710169], [4.818546, 3.91237, 20.107749], [5.063989, 5.597251, 6.100641], [5.056927, 5.592294, 14.219557], [3.696906, 2.674013, 6.11498], [3.679073, 2.680294, 14.219557], [3.519009, 2.871507, 22.389871], [0.017864, -0.063283, 0.025963], [5.824, -0.0, 8.125461], [5.793508, -0.003302, 16.23862], [2.912, 2.912, 8.125461], [2.905285, 2.927663, 16.251709], [5.844611, -0.000434, 4.076299], [5.824, 0.0, 12.188192], [5.820909, 0.010354, 20.292132], [2.944573, 2.904719, 4.081339], [2.912, 2.912, 12.188192], [2.890327, 2.852461, 20.332324], [2.868733, 5.490379, 1.919437], [2.95421, 5.60758, 10.156826], [2.982493, 5.600716, 18.172757], [5.661829, 2.622475, 2.102257], [5.78179, 2.69558, 10.156826], [5.871758, 2.613877, 18.408924], [2.862759, 0.210343, 6.125555], [2.86979, 0.21642, 14.219557], [0.041968, 3.129042, 6.067569], [0.04221, 3.12842, 14.219557], [-0.026935, 3.294849, 22.141956], [1.325675, 1.601734, 24.086956], [1.230081, 1.678153, 32.353197], [1.2126, 1.6966, 40.589139], [4.216195, 1.256312, 24.775834], [4.143151, 1.222996, 32.916504], [4.157608, 1.243009, 41.139301], [4.086863, 1.242358, 0.433051], [1.676528, 4.535431, 24.090432], [1.687579, 4.586372, 32.348124], [1.693687, 4.603454, 40.596903], [4.566023, 4.187377, 24.761416], [4.600648, 4.131215, 32.911431], [4.568378, 4.164129, 41.140376], [4.61832, 4.065847, 0.522144], [0.402348, -0.152125, 26.483413], [0.38827, 0.026757, 34.691797], [0.372341, 0.137521, 42.918576], [2.5649, 2.948142, 26.497374], [2.531438, 2.945845, 34.706332], [2.526697, 2.960653, 42.921121], [1.395102, 1.544205, 28.833182], [1.342918, 1.584068, 37.048391], [1.363155, 1.564525, 45.244048], [4.253268, 1.333751, 28.253852], [4.227088, 1.326129, 36.44973], [4.301041, 1.411568, 44.680713], [1.586561, 4.44552, 28.862683], [1.606333, 4.477386, 37.044735], [1.569474, 4.452817, 45.195193], [4.479814, 4.239988, 28.222873], [4.490504, 4.219447, 36.446074], [4.385582, 4.311849, 44.683511], [5.35414, 5.547834, 22.399433], [5.4507, 5.70161, 30.577973], [5.445151, 5.776758, 38.802668], [5.471662, 5.967852, 47.02468], [3.315714, 2.881821, 30.568823], [3.301984, 2.85767, 38.788133], [3.202464, 3.047959, 47.023096], [5.850902, 0.058707, 24.44506], [5.827365, -0.007316, 32.632314], [5.819973, -0.03036, 40.853783], [2.931485, 2.894727, 24.434874], [2.915365, 2.904684, 32.632314], [2.920813, 2.893663, 40.857078], [2.87643, 2.843951, -0.018149], [5.8547, 0.038504, 28.532727], [5.828711, -0.010243, 36.747233], [5.815607, -0.081769, 44.969766], [2.923459, 2.904319, 28.53183], [2.916711, 2.901757, 36.747233], [2.909584, 2.879733, 44.954333], [3.014031, 5.759116, 26.505596], [2.948071, 5.745628, 34.710923], [2.939846, 5.676069, 42.922354], [5.77002, 3.053294, 26.488219], [5.787402, 2.839089, 34.704246], [5.81832, 2.677407, 42.925162], [2.850254, 0.0239, 22.420371], [2.886721, 0.049717, 30.554196], [2.885351, 0.057887, 38.783542], [2.913468, -0.185909, 46.96502], [0.038443, 3.051923, 30.568204], [0.04602, 2.964425, 38.790219], [0.037555, 2.608779, 46.966842]]}}, "run_times": ["r²SCAN relaxation of a strained layer in the DFT code, 4 runs (20 atoms): 62 to 112 s each on 16 vCPUs (Intel Xeon).", "r²SCAN bands and permittivity of a strained layer in the DFT code, 2 runs (20 atoms): 153 to 182 s each on 16 vCPUs (Intel Xeon).", "r²SCAN, HSE06, dielectric-dependent hybrid and spin–orbit levels of a strained layer in the DFT code, 2 runs (20 atoms): 216 to 244 s each on 16 vCPUs (AMD EPYC, Intel Xeon).", "r²SCAN relaxation of the superlattice (120 atoms): 936 s on 16 vCPUs (Intel Xeon)."]}